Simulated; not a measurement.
{"material": "amorphous Ga₀.₇Ti₀.₃O₁.₆₅ on Ge", "family": "amorphous insulators on silicon, germanium and other cubic channels", "design": {"channel": "Ge", "host": "Ga", "guest": "Ti", "share": 0.3, "nitrogen": 0}, "what": "one cell of amorphous Ga₀.₇Ti₀.₃O₁.₆₅", "formula": "Ga30Ti13O71", "method": "Quenched from the melt with the learned potential PET-MAD, which also gave the vibrations, and relaxed with its cell in r²SCAN (our DFT code). The gap with vibrations is from one snapshot, so its difference from the gap at rest is noisy. A gap is at Γ. It passes over one filled level for every 20 anions, and up to as many empty ones that are spread over fewer than ten atoms. The optical permittivity is from r²SCAN in VASP.", "check_against_measurements": {"summary": "This method failed its check, against internal photoemission from one group on 12 channels and photoemission from seven groups on silicon. Between channels, a change in the insulator's conduction edge over the channel's valence edge was 0.68 eV off (root mean square), where 0.5 was allowed and predicting no change gives 0.70. A change of insulator was 0.69 eV off for electrons, against 0.64, and 0.87 for holes, against 0.92. Without silica, both were about twice as far off as predicting no change. Against internal photoemission, the conduction edges of insulators other than silica lay 0.5 eV too low on silicon, on average, and 0.5 eV too high on germanium. Barriers for holes were 0.7 eV too high on average, and Al₂O₃'s and HfO₂'s on silicon 0.9 to 2.3 eV too high. Nine of the alloy channels weren't compared, SiGe among them. The channel's gap, which the barrier for electrons subtracts, is unchecked, as are the density, the permittivity and the bonds.", "properties": {}}, "caveats": ["By our own rule, a cell is partly crystallised if its cations' strongest Bragg peak is over half a perfect crystal's. Glassy ones have 0.15 to 0.4 of it, and some lie between.", "The hybrid's gaps of these glasses can miss those of real films by about 2 eV either way. Silica's is 9.9 eV against a measured 8.9 (Afanas'ev and Stesmans, 2000)."], "quench_ps": 15.0, "partly_crystallised": false, "density_g_cm3": 4.335, "optical_permittivity_zz": 3.624, "gap_ev": {"r2scan": 3.299, "hse06": 4.49, "dielectric_dependent_pbe0": 5.5, "dielectric_dependent_pbe0_with_vibrations": 5.212}, "cations": {"Ga": {"anions_around": 4.533, "median_bond_angstrom": 1.887}, "Ti": {"anions_around": 5.154, "median_bond_angstrom": 1.918}}, "largest_force_left_ev_angstrom": 0.049, "structure_from_learned_potential": {"lattice_angstrom": [[11.388, 0.0, 0.0], [0.0, 11.388, 0.0], [0.0, 0.0, 11.388]], "sites_fractional": [["O", 0.126, 0.5069, 0.2633], ["O", 0.4447, 0.7764, 0.7646], ["O", 0.4221, 0.1385, 0.7181], ["Ga", 0.1707, 0.3339, 0.8644], ["O", 0.6833, 0.7039, 0.1955], ["Ti", 0.4448, 0.9611, 0.7169], ["Ga", 0.7296, 0.0919, 0.1265], ["O", 0.8016, 0.9467, 0.0985], ["Ti", 0.8993, 0.8427, 0.6175], ["Ti", 0.471, 0.2905, 0.7001], ["O", 0.7316, 0.3312, 0.4328], ["O", 0.6566, 0.0926, 0.4546], ["O", 0.5805, 0.9704, 0.622], ["O", 0.8248, 0.9799, 0.6229], ["O", 0.6347, 0.637, 0.865], ["Ti", 0.0362, 0.663, 0.1832], ["Ga", 0.0934, 0.3552, 0.314], ["Ti", 0.1328, 0.8793, 0.7148], ["O", 0.4784, 0.9462, 0.3529], ["Ga", 0.971, 0.1124, 0.6263], ["O", 0.7731, 0.4297, 0.9543], ["Ga", 0.2539, 0.1459, 0.7159], ["Ga", 0.7889, 0.6905, 0.8284], ["Ga", 0.0876, 0.0456, 0.8976], ["O", 0.3712, 0.6948, 0.3335], ["O", 0.4776, 0.2164, 0.3243], ["O", 0.4175, 0.5829, 0.9554], ["O", 0.9909, 0.786, 0.7474], ["Ga", 0.2721, 0.5524, 0.8694], ["O", 0.4806, 0.9791, 0.8635], ["O", 0.3666, 0.0409, 0.1221], ["O", 0.0555, 0.8054, 0.0896], ["Ga", 0.6991, 0.0902, 0.6142], ["O", 0.3658, 0.4861, 0.1952], ["O", 0.3403, 0.5572, 0.7234], ["O", 0.5293, 0.3797, 0.8199], ["Ti", 0.3643, 0.7069, 0.6413], ["O", 0.6284, 0.7617, 0.4453], ["Ga", 0.404, 0.4286, 0.0512], ["O", 0.4192, 0.2701, 0.0588], ["O", 0.0102, 0.2409, 0.2245], ["Ga", 0.4583, 0.9511, 0.0239], ["O", 0.0544, 0.9032, 0.5661], ["O", 0.7884, 0.1372, 0.2726], ["O", 0.9158, 0.5751, 0.8267], ["Ti", 0.5063, 0.6553, 0.4093], ["Ga", 0.3682, 0.252, 0.4336], ["Ga", 0.6517, 0.2152, 0.3461], ["Ga", 0.6224, 0.4818, 0.8946], ["O", 0.2896, 0.316, 0.7375], ["O", 0.7266, 0.9066, 0.3249], ["O", 0.5817, 0.4614, 0.0621], ["Ga", 0.0559, 0.8615, 0.3996], ["O", 0.8118, 0.2135, 0.0445], ["Ga", 0.07, 0.5665, 0.4548], ["Ga", 0.6368, 0.5505, 0.1925], ["O", 0.4064, 0.3504, 0.5558], ["O", 0.9957, 0.1232, 0.4587], ["O", 0.2092, 0.4987, 0.4943], ["O", 0.2096, 0.6731, 0.1319], ["O", 0.1832, 0.1709, 0.8675], ["O", 0.1304, 0.4694, 0.7621], ["O", 0.1296, 0.1755, 0.6151], ["O", 0.2683, 0.9778, 0.7038], ["Ga", 0.719, 0.3438, 0.0916], ["Ga", 0.2608, 0.4421, 0.6334], ["O", 0.4561, 0.6125, 0.5495], ["O", 0.9018, 0.727, 0.2352], ["O", 0.784, 0.7253, 0.6687], ["O", 0.571, 0.8196, 0.0169], ["O", 0.9888, 0.9622, 0.2764], ["Ti", 0.4648, 0.1622, 0.1575], ["O", 0.0144, 0.0665, 0.0388], ["Ga", 0.96, 0.9282, 0.1201], ["O", 0.7721, 0.4513, 0.206], ["Ti", 0.2732, 0.5938, 0.2521], ["O", 0.894, 0.8042, 0.4566], ["O", 0.2597, 0.4234, 0.9655], ["Ti", 0.6073, 0.9319, 0.4351], ["O", 0.7952, 0.5923, 0.425], ["O", 0.7577, 0.4689, 0.6614], ["O", 0.1542, 0.9009, 0.8881], ["Ti", 0.479, 0.7263, 0.9184], ["O", 0.616, 0.2369, 0.6431], ["Ga", 0.8205, 0.4466, 0.36], ["O", 0.9897, 0.6044, 0.5918], ["O", 0.5799, 0.0541, 0.0878], ["Ga", 0.9359, 0.1109, 0.315], ["O", 0.1555, 0.6591, 0.8918], ["Ga", 0.3428, 0.9497, 0.4393], ["O", 0.3872, 0.8479, 0.5573], ["O", 0.2096, 0.2589, 0.3745], ["O", 0.019, 0.3338, 0.9552], ["O", 0.9754, 0.4265, 0.4076], ["O", 0.565, 0.5323, 0.3321], ["Ga", 0.9722, 0.222, 0.0665], ["Ga", 0.8251, 0.5894, 0.5852], ["Ga", 0.1929, 0.7813, 0.9948], ["Ga", 0.7458, 0.3279, 0.5984], ["O", 0.1997, 0.7346, 0.6692], ["Ga", 0.0615, 0.6293, 0.7467], ["O", 0.8341, 0.1993, 0.6429], ["O", 0.3286, 0.1054, 0.4971], ["Ti", 0.7775, 0.7584, 0.3445], ["O", 0.9727, 0.5537, 0.0779], ["O", 0.0967, 0.7039, 0.3571], ["O", 0.1901, 0.9631, 0.391], ["Ti", 0.9292, 0.4775, 0.9503], ["Ga", 0.7228, 0.8038, 0.0696], ["O", 0.3561, 0.811, 0.9909], ["O", 0.6276, 0.246, 0.1813], ["Ga", 0.1632, 0.1191, 0.4614], ["O", 0.0164, 0.0225, 0.755], ["O", 0.8263, 0.766, 0.9582]]}, "structure_after_r2scan": {"lattice_angstrom": [[11.411, 0.033, -0.112], [0.033, 11.356, -0.015], [-0.112, -0.015, 11.382]], "sites_fractional": [["O", 0.1296, 0.5063, 0.2606], ["O", 0.4424, 0.7767, 0.7645], ["O", 0.4243, 0.1376, 0.719], ["Ga", 0.1695, 0.3345, 0.865], ["O", 0.6831, 0.7021, 0.1954], ["Ti", 0.4465, 0.9594, 0.7172], ["Ga", 0.7288, 0.0902, 0.1261], ["O", 0.8011, 0.9455, 0.0964], ["Ti", 0.9004, 0.8436, 0.6173], ["Ti", 0.4724, 0.2892, 0.7002], ["O", 0.7334, 0.3311, 0.4322], ["O", 0.6542, 0.0929, 0.4543], ["O", 0.5805, 0.9708, 0.623], ["O", 0.822, 0.9781, 0.6221], ["O", 0.6329, 0.6369, 0.8622], ["Ti", 0.0364, 0.665, 0.1843], ["Ga", 0.0931, 0.3569, 0.3133], ["Ti", 0.1356, 0.8785, 0.7162], ["O", 0.4757, 0.9441, 0.3521], ["Ga", 0.9739, 0.1153, 0.6258], ["O", 0.7734, 0.4294, 0.9541], ["Ga", 0.2565, 0.1464, 0.7204], ["Ga", 0.7861, 0.6896, 0.8269], ["Ga", 0.0879, 0.046, 0.8982], ["O", 0.3706, 0.6919, 0.3377], ["O", 0.4763, 0.2175, 0.3231], ["O", 0.4184, 0.582, 0.9535], ["O", 0.9931, 0.7875, 0.7482], ["Ga", 0.2714, 0.5527, 0.8681], ["O", 0.4841, 0.9762, 0.8645], ["O", 0.3661, 0.0431, 0.1186], ["O", 0.0562, 0.8062, 0.0895], ["Ga", 0.6985, 0.0897, 0.6148], ["O", 0.371, 0.4872, 0.1929], ["O", 0.3402, 0.5565, 0.7235], ["O", 0.5302, 0.3777, 0.8216], ["Ti", 0.3644, 0.7045, 0.6402], ["O", 0.6296, 0.7616, 0.4453], ["Ga", 0.4054, 0.4295, 0.048], ["O", 0.4203, 0.2705, 0.0533], ["O", 0.0074, 0.2431, 0.2237], ["Ga", 0.4585, 0.9499, 0.0247], ["O", 0.0541, 0.9038, 0.5671], ["O", 0.7871, 0.135, 0.2737], ["O", 0.9152, 0.5756, 0.8264], ["Ti", 0.5079, 0.6537, 0.4132], ["Ga", 0.3682, 0.2501, 0.4328], ["Ga", 0.6521, 0.215, 0.3448], ["Ga", 0.6225, 0.4821, 0.8948], ["O", 0.29, 0.3157, 0.7405], ["O", 0.7219, 0.9067, 0.3229], ["O", 0.5825, 0.4616, 0.0612], ["Ga", 0.0534, 0.863, 0.4006], ["O", 0.8095, 0.2123, 0.0452], ["Ga", 0.0694, 0.5695, 0.457], ["Ga", 0.635, 0.5492, 0.1945], ["O", 0.4038, 0.349, 0.5569], ["O", 0.996, 0.1256, 0.4587], ["O", 0.2083, 0.5006, 0.4962], ["O", 0.2101, 0.6746, 0.1339], ["O", 0.1838, 0.1709, 0.8695], ["O", 0.13, 0.4696, 0.7613], ["O", 0.1323, 0.1752, 0.6164], ["O", 0.2701, 0.9781, 0.7059], ["Ga", 0.7179, 0.3436, 0.0917], ["Ga", 0.2608, 0.44, 0.6339], ["O", 0.4612, 0.6101, 0.5537], ["O", 0.9008, 0.7317, 0.2314], ["O", 0.7845, 0.7262, 0.6679], ["O", 0.5721, 0.8178, 0.0171], ["O", 0.9872, 0.9634, 0.2759], ["Ti", 0.4637, 0.1643, 0.1562], ["O", 0.0131, 0.0665, 0.0377], ["Ga", 0.9596, 0.9282, 0.119], ["O", 0.7718, 0.4512, 0.2061], ["Ti", 0.2754, 0.5908, 0.2517], ["O", 0.8937, 0.8063, 0.4552], ["O", 0.2579, 0.4254, 0.9667], ["Ti", 0.6064, 0.9316, 0.4337], ["O", 0.7963, 0.5943, 0.423], ["O", 0.7572, 0.4701, 0.6588], ["O", 0.1558, 0.9017, 0.8897], ["Ti", 0.4793, 0.726, 0.9181], ["O", 0.6168, 0.2374, 0.6424], ["Ga", 0.8206, 0.4467, 0.3604], ["O", 0.9884, 0.6064, 0.5924], ["O", 0.5783, 0.0527, 0.0907], ["Ga", 0.9367, 0.1134, 0.3135], ["O", 0.1557, 0.6602, 0.8915], ["Ga", 0.342, 0.9482, 0.4391], ["O", 0.3873, 0.8462, 0.5571], ["O", 0.2083, 0.2589, 0.3752], ["O", 0.018, 0.334, 0.9552], ["O", 0.9774, 0.4306, 0.405], ["O", 0.5673, 0.5312, 0.3347], ["Ga", 0.9702, 0.2222, 0.0645], ["Ga", 0.8242, 0.5904, 0.5842], ["Ga", 0.1937, 0.7814, 0.997], ["Ga", 0.7457, 0.3275, 0.598], ["O", 0.2002, 0.7355, 0.6678], ["Ga", 0.0589, 0.629, 0.7487], ["O", 0.8355, 0.199, 0.6423], ["O", 0.3298, 0.1044, 0.4961], ["Ti", 0.7775, 0.7585, 0.3422], ["O", 0.9728, 0.5538, 0.0793], ["O", 0.0934, 0.7044, 0.3579], ["O", 0.188, 0.9625, 0.3929], ["Ti", 0.928, 0.4779, 0.9509], ["Ga", 0.7245, 0.8009, 0.0702], ["O", 0.357, 0.8104, 0.9919], ["O", 0.626, 0.2475, 0.1809], ["Ga", 0.1636, 0.1196, 0.4628], ["O", 0.0169, 0.0231, 0.7542], ["O", 0.8259, 0.7605, 0.9595]]}, "run_times": ["r²SCAN and HSE06 on the channel's crystal in our DFT code (8 atoms): 44 s on 16 vCPUs (Intel Xeon).", "melt, quench and vibrations of the glass with PET-MAD, 6 runs (114 atoms): 1,312 to 3,942 s each on 4 vCPUs (AMD EPYC, Intel Xeon).", "r²SCAN relaxation of the glass in our DFT code, 6 runs (114 atoms): 257 to 960 s each on 16 vCPUs (AMD EPYC, Intel Xeon).", "levels of the glass in our DFT code, once with HSE06 and twice with dielectric-dependent PBE0, 6 runs (114 atoms): 387 to 901 s each on 16 vCPUs (AMD EPYC, Intel Xeon).", "melt and quench of the insulator on the channel with PET-MAD, 10 runs (247 atoms): 592 to 2,670 s each on 16 vCPUs (AMD EPYC, Intel Xeon).", "r²SCAN relaxation of the stack in our DFT code, 10 runs (247 atoms): 220 to 1,071 s each on 16 vCPUs (AMD EPYC, Intel Xeon)."]}